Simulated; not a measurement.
{"formula": "Ba3AuBi3", "space_group": "Imm2", "property": "plasma frequency and Fermi velocity", "method": {"name": "r²SCAN+rVV10", "program": "The DFT code and BoltzTraP2 26.3.1", "known_error": "In our tests on 28 metals, its plasma frequencies missed the measured ones by 13% in the median and were mostly too high, most of all in the magnets Fe and FeSn, at 1.7 and 2.6 times the measured."}, "notes": ["BoltzTraP2 interpolated the bands from 7201 irreducible k-points. The sums over the Fermi surface are at 300 K, without spin–orbit coupling. The plasma frequency is Drude's, unscreened. All electrons are taken to have one mean free path λ, which isn't calculated. Correlations that make electrons heavier are left out."], "caution": "Some of these results are doubtful; see the notes after them.", "structure": {"cell": {"a": 4.981, "b": 5.03, "c": 21.234}, "sites": [["Ba", "2a", 0, 0, 0], ["Ba", "2a", 0, 0, 0.3581], ["Ba", "2b", 0, 0.5, 0.1732], ["Au", "2b", 0, 0.5, 0.6088], ["Bi", "2a", 0, 0, 0.5336], ["Bi", "2a", 0, 0, 0.8342], ["Bi", "2b", 0, 0.5, 0.7391]], "relaxed_in": "r²SCAN+rVV10", "starting_structure": "a calculated one from the Alexandria database"}, "values": {"plasma_frequency_eV": 0.82, "rms_fermi_velocity_1e5_m_per_s": 3.17, "resistivity_times_mean_free_path_1e-16_ohm_m2": 278, "lowest_plasma_frequency_eV": 0.46, "highest_plasma_frequency_eV": 1.1, "resistivity_times_mean_free_path_along_best_axis_1e-16_ohm_m2": 163, "resistivity_times_mean_free_path_along_worst_axis_1e-16_ohm_m2": 672}, "ground_state": {"method": "r²SCAN+rVV10", "program": "dft", "energy_above_hull_meV_per_atom": 114, "magnetic_order": "none"}, "notes_on_the_results": {"notes": ["The plasma frequency is 1.10 eV along b, 0.77 along a and 0.46 along c, with a root mean square of 0.82. On their own k-mesh, these sums have 0.098 states per eV and atom at the Fermi level.", "The resistivity times λ is 163 × 10⁻¹⁶ Ω m² along b, 317 along a and 672 along c, with a harmonic mean of 278.", "In this method it has few carriers, whose number rests on a slight overlap of the bands, so these figures are only rough.", "The remaining notes are on the crystal's structure and ground state.", "Spin–orbit coupling takes the ground state's density of states at the Fermi level from 0.13 to 0.32 per eV per atom."]}, "run_times": {"this_property": ["r²SCAN+rVV10 single point with band energies, 14 runs (7 atoms, 160 k-points): from 12 s (bands at 62 k-points) to 3.3 min (bands at 2,401 k-points) on 16 vCPUs, summing to 16 min.", "BoltzTraP2, band interpolation and Boltzmann transport, 5 runs (7 atoms, 3 bands): from 2 s (62 irreducible k-points) to 48 s (2,568 irreducible k-points) on 4 vCPUs (AMD EPYC), summing to 62 s.", "BoltzTraP2, band interpolation and Boltzmann transport (7 atoms, 3 bands, 7,201 irreducible k-points): 2.5 min on 32 vCPUs (Intel Xeon).", "Together these used 5.7 vCPU-hours."]}}